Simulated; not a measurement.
{"formula": "BaRh2F12", "space_group": "P-1", "property": "spontaneous polarisation and its reversal", "method": {"name": "the symmetry of the structure as r²SCAN+rVV10 relaxed it, within 0.03 Å", "program": "dft", "known_error": "A shallow polar well can be lost in this method, as that of SbSI, a real ferroelectric, was in our tests."}, "notes": ["The remaining notes are on the crystal's structure and ground state.", "Without a U, the gap in r²SCAN+rVV10 of a compound with moments on an open d shell can be several times too narrow.", "r²SCAN+rVV10 can choose the wrong magnetic order, or give one to a crystal that really has none."], "caution": "The crystal's structure or ground state is in some doubt; see the notes after the results.", "structure": {"cell": {"a": 4.837, "b": 4.894, "c": 8.733, "alpha": 92.15, "beta": 101.95, "gamma": 97.28}, "sites": [["Ba", "1a", 0, 0, 0], ["Rh", "2i", 0.3125, 0.3946, 0.7238], ["F", "2i", 0.0444, 0.8254, 0.3061], ["F", "2i", 0.1541, 0.6783, 0.6216], ["F", "2i", 0.2242, 0.5344, 0.9108], ["F", "2i", 0.3326, 0.3762, 0.225], ["F", "2i", 0.3949, 0.2375, 0.5521], ["F", "2i", 0.4629, 0.1116, 0.8507]], "relaxed_in": "r²SCAN+rVV10", "starting_structure": "a calculated one from the Open Quantum Materials Database"}, "values": {"spontaneous_polarisation_μC_per_cm2": 0}, "ground_state": {"method": "r²SCAN+rVV10", "program": "dft", "energy_above_hull_meV_per_atom": 0, "magnetic_order": "antiferromagnetic", "kind_of_order_is_decided_in_this_method": false}, "notes_on_the_results": {"notes": ["The polar starting structure relaxes into one that isn't polar, and so has nothing to reverse.", "The remaining notes are on the crystal's structure and ground state.", "The crystal's relaxation began in space group P1 with 15 atoms in the primitive cell, and ended within 0.03 Å of the higher symmetry of space group P-1.", "The magnetic order is undecided, since the lowest states are too close to rank with confidence.", "The ground state leaves out spin–orbit coupling, which is strong on Rh, and can change or remove the moments, and with them the order and any gap."]}}